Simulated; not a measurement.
{"film": "amorphous In–Ga oxide (In:Ga = 1:1)", "defect": "one added H", "method": "Plane-wave PAW DFT in VASP 6.6.1, with the potentials In_d, Ga_d_GW, Zn, O and H, at 450 eV, in a periodic amorphous cell of about 72 metal atoms, made self-consistent at the one k-point (¼, ¼, ¼). Each run begins with a rough one in PBEsol, which in a charged cell gives a BRMIX warning, as it starts from neutral atoms. Every run is a single point at a structure that r²SCAN relaxed in our DFT code, in a cell that a learned potential had quenched. A defect's structure is a minimum from a search about one site. It needn't be the lowest there, nor its charge the stable one. The cell has one defect for about 100 O, and a uniform background cancels any charge. Its O are matched to the perfect film's by the least movement, which also names any vacant site, and a distance from the defect is from the nearest of that site and its H. r²SCAN and LAK are meta-GGAs, and HSE06 is a screened hybrid. A shift is a core electron's binding energy, as XPS sees it, less its element's mean in the perfect cell. An initial-state shift has no hole, and is that of the depth of r²SCAN's 1s level, for the metals too. A shift with the hole comes from the cost in total energy of taking an electron from one atom's O 1s, In 3d, Ga 2p or Zn 2p shell and out of the cell, while the valence electrons relax, without spin, and the atoms and the other core electrons are held. That cost less the 1s level's depth is set against its mean over eight O, or two atoms of that metal, drawn at random from the perfect cell, and the difference is added to the initial-state shift. A defect's cell is aligned with the perfect one on the levels of the half of the atoms that lie furthest from the defect. The atoms described are any hydroxyl's O, the nearest metal to any H on metal and, where electrons are trapped, the nearby metal or pair of metals whose spheres gain most s electrons in r²SCAN. Beside an H, those must also match the metals that hold the electrons in our DFT code. If that leaves no O or no metal, the most changed one is added, which is that within 4 Å whose 1s level the defect moves most, up or down. In, Ga and Zn count as bonded to O within 2.65, 2.35 and 2.5 Å, and to H within 2.45, 2.2 and 2.25, and H to O within 1.3.", "film's_making": "The film is modelled by 8 cubic, periodic and stoichiometric cells of 180 atoms, with no surface and no hydrogen of their own. A learned potential cooled each from a melt, at 10 K/ps from 1,900 to 700 K, at no pressure. r²SCAN relaxed the cells to zero pressure, though a cube keeps a shear stress of about 1 GPa, and aged them: it put a vacancy (neutral, and +2) or a proton at each O, or a hydride beside each metal atom, relaxed, undid that and relaxed again, and kept any form that was over 0.04 eV lower with no O–O or metal–metal bond. A wider search can still find lower ones. A sputtered or ALD film isn't made so, and its structure may differ.", "known_errors": "An initial-state shift can have the wrong sign beside a defect: in our first 450 or so defects, r²SCAN's hole added 0.4 to 1.0 eV at a hydroxyl, and took 0.3 to 1.0 eV from a metal with trapped electrons, 0.2 ± 0.1 from a hydride's metal and 0.1 ± 0.2 from an O beside a vacancy. Beside a charged defect that was alone, with no free carriers, the shifts would be roughly 0.2 eV higher for each positive charge and lower for each negative one, which can be 100% of them, and that isn't added. The few drawn atoms leave the zero of the shifts with a hole unsure by about 0.04 eV, or 8% of a shift of 0.5 eV. In five defects' cells, a cutoff of 600 eV or four k-points moved r²SCAN's shifts by at most 0.01 eV, or 2% of their mean size. Between gases, such shifts were within about 5% of those of PySCF with all electrons, though each metal had only two or three gases. No larger cell was tried, and no second code has repeated a film.", "lab_check": "Against hydroxyls' measured O 1s shifts in eight crystalline hydroxides and oxyhydroxides, r²SCAN's were 14% (0.16 eV) off on average, mostly too small, which passes our bar of 25%. LAK's and HSE06's were 12% off. In amorphous InGaZnO₄, ZnGa₂O₄ and ZnAl₂O₄, seven separations of O 1s from a metal's line, less the same in that metal's own oxide, were 92% (0.23 eV) off in r²SCAN, which misses that bar, though the sources themselves scatter by 0.1 to 0.3 eV. The shifts of metal–metal bonds in GaSe and InSe had the right sign and were 33% too small, but are too few for a test. No shift at a vacancy or a hydride was checked.", "series": "XPS shifts: added H atoms in amorphous In–Ga oxide (In:Ga = 1:1)", "cell": {"name": "cell 7, site 133", "atoms_with_no_defect": "In36 Ga36 O108", "side_Å": 13.26, "film's_density_g/cm³": 6.02}, "charge": "+1", "hydrogen_is": "a hydroxyl", "atoms_within_4_Å_of_the_defect_or_described_below,_by_their_numbers_in_this_cell,_xyz_in_Å": "H 180: 0.00 0.00 0.00; O 178: -0.13 0.46 0.87; O 146: 0.17 -0.83 -1.42; O 133: -1.49 1.50 -1.19; In 1: 1.49 -0.15 1.93; Ga 69: -1.25 -1.90 -0.91; Ga 70: -1.37 1.98 0.67; In 28: 0.26 1.17 -2.29; O 150: 1.75 -2.07 1.19; O 157: 2.13 1.55 -1.42; O 123: -1.30 -2.80 0.66; O 102: -3.02 1.20 1.06; O 155: -3.00 -1.42 -1.21; O 141: -0.69 2.72 2.29; O 108: 1.90 3.02 0.91; In 27: 0.94 -2.14 -2.98; In 34: -3.51 0.71 -1.23; Ga 59: 3.30 0.27 -1.92; O 164: -2.14 -1.22 2.95; Ga 68: 2.90 -2.55 -0.26; O 90: 3.79 -1.01 -0.67; O 83: 0.85 -0.34 3.88; O 147: 3.39 0.46 2.05", "atoms": [{"line": "O 1s of atom 178", "is": "a hydroxyl's O", "neighbours_(and_how_many_O_each_metal_has)": "Ga at 1.98 Å (5 O), In at 2.03 Å (4 O); H at 0.990 Å", "from_the_defect_Å": 0.99, "in_the_perfect_film": "Ga at 1.94 Å (4 O), Ga at 1.97 Å (5 O), In at 2.04 Å (4 O)", "moved_from_there_Å": 0.59, "initial-state_shift_in_r²SCAN_eV": 0.98, "of_which_the_change_from_the_perfect_film_eV": 0.83, "shift_with_the_hole_eV": {"r²SCAN": 1.6, "LAK": 1.74, "HSE06": 1.63}}, {"line": "In 3d of atom 27", "is": "the most changed metal within 4 Å", "neighbours": "O at 2.08, 2.16, 2.17, 2.17, 2.32 and 2.32 Å; nearest metal Ga at 3.02 Å", "from_the_defect_Å": 3.78, "in_the_perfect_film": "O at 2.09, 2.10, 2.16, 2.18, 2.23 and 2.35 Å; nearest metal In at 3.15 Å", "moved_from_there_Å": 0.09, "initial-state_shift_in_r²SCAN_eV": 0.19, "of_which_the_change_from_the_perfect_film_eV": 0.52, "shift_with_the_hole_eV": {"r²SCAN": 0.17, "LAK": 0.19, "HSE06": 0.16}}], "other_atoms_within_4_Å": {"columns": "the atom (and its neighbours), its distance from the defect in Å, its initial-state shift in r²SCAN, and the change in that from the perfect film, in eV", "rows": ["O 146 (In2Ga) 1.66 0.40 0.58", "O 133 (In3Ga) 2.43 -0.23 0.01", "In 1 (4 O) 2.45 0.73 -0.01", "Ga 69 (4 O) 2.45 0.30 0.28", "Ga 70 (5 O) 2.50 -0.15 0.07", "In 28 (5 O) 2.58 0.09 0.20", "O 150 (InGa2) 2.96 0.73 0.24", "O 157 (In2Ga) 3.00 -0.12 0.12", "O 123 (InGa2) 3.16 0.74 0.30", "O 102 (In2Ga2) 3.42 0.21 0.03", "O 155 (In3Ga) 3.53 0.21 0.42", "O 141 (InGa2) 3.62 0.00 -0.01", "O 108 (In2Ga) 3.68 0.23 -0.02", "In 34 (6 O) 3.78 -0.24 0.16", "Ga 59 (4 O) 3.83 -0.01 0.10", "O 164 (Ga3) 3.84 1.22 0.14", "Ga 68 (4 O) 3.87 0.02 0.12", "O 90 (InGa2) 3.98 0.20 0.10", "O 83 (InGa2) 3.99 0.73 0.26", "O 147 (In2Ga) 3.99 0.57 0.04"]}, "initial-state_shifts_in_r²SCAN_of_the_cell's_107_O_other_than_a_hydroxyl's": {"mean_change_from_the_perfect_film_of_the_13_within_4_Å_eV": 0.17, "greatest_eV": {"here": 1.22, "at_the_same_sites_in_the_perfect_film": 1.08}, "number_over_+0.8_eV": {"here": 1, "at_the_same_sites_in_the_perfect_film": 2}}, "rough_addition_to_the_shifts_beside_the_defect_if_it_were_alone,_with_no_background_or_free_carriers,_as_a_point_charge_in_the_film's_calculated_static_permittivity_eV": 0.2, "mean_seconds_for_one_hole_on_16_vCPUs,_with_the_last_two_starting_from_r²SCAN's_orbitals": {"the start in PBEsol": 308, "r²SCAN": 506, "LAK": 652, "HSE06": 2663}, "run_times": ["r²SCAN ground state, with core levels and field gradients, in VASP, 2 runs (180 to 181 atoms): 663 to 961 s each on 16 vCPUs (AMD EPYC).", "single points with a core hole in r²SCAN, then LAK, then HSE06, in VASP, 2 runs (181 atoms): 3,859 to 4,405 s each on 16 vCPUs (AMD EPYC).", "LAK ground state, with core levels and field gradients, in VASP (181 atoms): 949 s on 16 vCPUs (AMD EPYC).", "HSE06 ground state, with core levels and field gradients, in VASP (181 atoms): 2,514 s on 16 vCPUs (AMD EPYC)."]}